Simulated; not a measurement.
{"formula": "Rb2Zn3Se4", "space_group": "Ibam", "property": "spin–orbit splittings at the band edges", "method": {"name": "r²SCAN with spin–orbit coupling", "program": "dft", "known_error": "In our tests on 11 semiconductors with no atom heavier than tellurium, r²SCAN's split-off energies were typically 5% under the measured ones (in Carrier and Wei, arXiv:cond-mat/0403409), while its gaps are usually too narrow, and its spin splittings have had only one test against measurement (Sakano et al., arXiv:1205.3005)."}, "notes": ["The bands, and so the gap, were made self-consistent with spin–orbit coupling, with no atom moved.", "The crystal has an inversion, which with time reversal keeps every level twofold, so no band's spins are split.", "The remaining notes are on the crystal's structure and ground state.", "The gap in r²SCAN+rVV10 is typically 20 to 30% too narrow, by our tests."], "structure": {"cell": {"a": 5.91, "b": 11.535, "c": 13.903}, "sites": [["Rb", "8j", 0.2321, 0.3782, 0], ["Zn", "4a", 0, 0, 0.25], ["Zn", "8g", 0, 0.2717, 0.25], ["Se", "16k", 0.2257, 0.1308, 0.1473]], "relaxed_in": "r²SCAN+rVV10", "starting_structure": "a guess, made by putting other elements into another crystal's structure, and relaxing or resizing it with learned potentials"}, "values": {"r²SCAN_gap_without_the_coupling_eV": 2.77, "r²SCAN_gap_with_the_coupling_eV": 2.65, "valence_top_at": "Γ", "conduction_bottom_at": "Γ", "valence_split_off_energy_eV": 0.36, "valence_spin_splitting_meV": 0, "valence_spin_splitting_coefficient_α_eV_Å": 0, "conduction_spin_splitting_meV": 0, "conduction_spin_splitting_coefficient_α_eV_Å": 0}, "ground_state": {"method": "r²SCAN+rVV10", "program": "dft", "energy_above_hull_meV_per_atom": 0, "magnetic_order": "none"}, "notes_on_the_results": {"notes": ["Without the coupling, the valence edge at Γ has three levels within 44 meV. With it, the second pair of levels there lies 27 meV lower than the first, and the third 375 meV lower. That fits one threefold level which the crystal field has split, with a split-off energy of 360 meV, though the levels' orbitals weren't examined.", "Without the coupling, the conduction edge isn't a threefold level that lies clear of the other bands, so it gets no split-off energy."]}, "run_times": {"this_property": ["r²SCAN single point, 2 runs (18 atoms): 15 s (24 k-points) and 49 s (80 k-points) on 4 vCPUs (Intel Xeon).", "r²SCAN single point with band energies (18 atoms, 24 k-points, bands at 58 k-points): 35 s on 16 vCPUs (Intel Xeon).", "r²SCAN single point with band energies (18 atoms, 24 k-points, bands at 11 k-points): 36 s on 4 vCPUs (Intel Xeon).", "r²SCAN+SOC single point with band energies (18 atoms, 24 k-points, with a search for the band edges over many further k-points): 42 s on 16 vCPUs (Intel Xeon).", "Together these used 27 vCPU-minutes."]}}